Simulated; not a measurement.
{"title": "On amorphous Al₂O₃ with 7.2 F per nm², B(CH₃)₃ hands one CH₃ to one Al atom, and leaves with one of the surface's halogen atoms", "sort": "barrier of a ligand exchange", "process": "A model of a step in thermal atomic layer etching. Materials and reagents are varied systematically, so this pair needn't be a known or workable etch.", "equation": "F* + B(CH₃)₃ → CH₃* + BF(CH₃)₂", "notation": "A star marks what is bound to the surface. Each gas is the one written molecule, though some would condense or form dimers, as those of Al and Ga do strongly.", "surface": "amorphous Al₂O₃ with 7.2 F per nm². The reacting atom is one of the top Al atoms, chosen for its bonds to F. It starts with 2 O and 2 F as neighbours, of which 1 F is terminal. Only paths that hand the ligand to that atom were searched.", "series": [{"series": "On fluorides and fluorinated surfaces, B(CH₃)₃ hands one CH₃ to a metal atom, and leaves with one of the surface's halogen atoms", "what_changes": "the surface", "here": "amorphous Al₂O₃ with 7.2 F per nm²"}, {"series": "On surfaces of Al₂O₃ that end in a halide, B(CH₃)₃ hands one CH₃ to a metal atom, and leaves with one of the surface's halogen atoms", "what_changes": "the face or the site", "here": "amorphous Al₂O₃ with 7.2 F per nm²"}, {"series": "On amorphous Al₂O₃ with 7.2 F per nm², a reagent hands one CH₃ to one Al atom, and leaves with one of the surface's halogen atoms", "what_changes": "the reagent", "here": "B(CH₃)₃"}, {"series": "On amorphous Al₂O₃ with 7.2 F per nm², M(CH₃)₃ hands one CH₃ to one Al atom, and leaves with one of the surface's halogen atoms", "what_changes": "the central atom M", "here": "B"}, {"series": "On amorphous Al₂O₃ with 7.2 F per nm², BL₃ hands one L to one Al atom, and leaves with one of the surface's halogen atoms", "what_changes": "the ligand L", "here": "CH₃"}], "method": {"slab": "The slab was cut from a glass that the learned potential PET-MAD-S 1.6 quenched from the melt, and that r²SCAN+rVV10 relaxed to zero stress. Its lower part is held, and carries three split water molecules. That potential placed the water, and annealed the slab, and r²SCAN+rVV10 then chose among several forms. The top's F atoms took the places of the hydroxyls from four split water molecules. A search with that potential then led to a lower form of its top, which DFT confirmed and relaxed. For this record DFT relaxed all but the 52 held atoms of the slab's 103 (Al₃₆H₆O₅₃F₈), in a periodic cell of 10.36 by 10.70 Å at 90° (1.11 nm²) that is 27.5 Å high.", "dft": "Plane-wave PAW DFT, with a cutoff of 570 eV (around which the plane waves fade out), the Γ point alone, Gaussian smearing of 0.02 eV and a dipole correction. Each gas is one molecule in a box, at the same cutoff. Structures were converged on r²SCAN+rVV10's own forces, to 0.03 eV/Å unless a doubt says otherwise, by our optimiser, in which a learned potential only chooses the next point. Each energy is then a single point with a search for lower electronic states, magnetic ones included. The values in HSE06-D3(BJ), rev-vdW-DF2, RPBE and ωB97M-V are such single points on r²SCAN+rVV10's structures, and not those methods' own minima or saddles. RPBE has no dispersion term, so can put a state that dispersion binds, as it does a large adsorbed molecule, far too high.", "search": "Paths were searched with the potential PET-MAD (PET-MAD-S 1.6, learned from r²SCAN without spin), with D3(BJ) added. From 39 choices of reacting atoms it relaxed 224 poses with the bonds half made, tried to climb from 33 of them to saddles, and drove the bonds from 20 other starts, and found 50 paths, repeats included. The choices were of these sorts: B goes to a terminal F of the same Al atom; B goes to a terminal F that isn't bonded to that Al atom; B goes to a bridging F of the same Al atom; B goes to a bridging F that isn't bonded to that Al atom. 3 of the lowest paths were then tried in DFT. The record gives one that runs downhill from the gas if there is one, and otherwise the lowest, preferring those without side reactions. Each saddle has a negative curvature in DFT, and was followed down on both sides. A lower path, or another reaction altogether, may exist. Any barrier between the gas and the path's start wasn't searched for in DFT. Where a path's products lie above its saddle, it was ranked mostly by their energy in the potential. The chosen path began with the reagent's centre already on the anion, so DFT also sought the way there, by drawing that bond apart. The given path starts with the steps that it found. The potential also searched for deeper bound states, from about 30 starts in which the ligand had already passed.", "zero_point_terms": "They are harmonic, from the vibrations of 18 atoms at and around the reacting bonds, with all the others held.", "warnings": "The optimiser's points go through the program's interface for dynamics, which can warn of a trajectory's energy whenever the search jumps to an unrelated structure. A real change of electronic state at a given structure shows against its single point, and is then listed as a doubt."}, "known_errors": ["This sort missed our check against the temperatures at which chlorosilanes begin to exchange Cl for F on fluoride powders, which tests only an order. Over 14 cases, the path's highest point over the free reagent in r²SCAN+rVV10 put 16 of 22 like pairs (73%) in the measured order, where the mark was 75% and chance gives 50%. No other reagent or sort of surface was tested. Si(CH₃)₄, which doesn't react, lay above SiCl₄ on 5 of the 5 fluorides that have both values, where the mark was 5 of 6. No single step's measured barrier was found.", "A search with twice the effort and another seed led DFT to a highest saddle or a product over 0.1 eV lower in 8 of 28 repeated cases (by up to 1.19 eV), and to another sort of outcome in 3. On bare oxides alone, it found a lower one in 4 of 7. A finer k-mesh changed 14 cases' energies by 0.003 eV on average (0.4% of their mean size), and by at most 0.01.", "Molecules and crystals passed our check of the changes between like cases, against measured or tabulated enthalpies, which include the vibrations that these energies lack. r²SCAN+rVV10's mean errors, with their shares of the enthalpies' mean size, were 0.17 eV (5%) for 19 sublimations of halides, 0.10 eV (9%) for 13 gaseous dimers and adducts, 0.31 eV (33%) for 9 gas reactions that each exchange two to four F for Cl (half of it from InF₃ alone) and 0.33 eV (35%) for 4 reactions that form gaseous acetylacetonates. In the first two groups its values mostly lie above the enthalpies. On r²SCAN+rVV10's structures the four shares were 4, 8, 50 and 52% in HSE06-D3(BJ); 11, 10, 39 and 46% in rev-vdW-DF2; 43, 42, 41 and 53% in RPBE; 4, 5, 35 and 24% in ωB97M-V.", "Energies are electronic ones, extrapolated to no smearing, with no zero-point, thermal or entropy terms and no spin–orbit coupling. They hold for this slab and coverage, and the slab's size wasn't varied for this case."], "doubts": ["This is one patch of 1.1 nm² of one glass, whose sites differ from each other and from other patches'.", "Some of these results are doubtful; see the notes after them."], "reacting_bonds": {"site_and_mechanism": "B goes to a terminal F of the same Al atom", "bonds_to_form": ["C105–Al84", "B104–F101"], "bonds_to_break": ["B104–C105"], "bonds_free_to_break_or_stay": ["F101–Al84"]}, "outcome": "Two saddles were found on the path. This path's largest rise is from the adsorbed complex to the products apart. Off this path, a larger rise is the leaving molecule's desorption (with any later settling of the surface), after the exchange, from the most strongly bound state that a separate search found.", "values": [{"quantity": "barrier", "definition": "The energy of saddle 2 less that of the adsorbed complex. It's the path's largest rise from a minimum to a later saddle. The path itself starts 0.08 eV above the latter, and no barrier between those two was calculated.", "eV": {"r²SCAN+rVV10": 0.63, "HSE06-D3(BJ)": 0.66, "rev-vdW-DF2": 0.63, "RPBE": 0.62, "ωB97M-V": 0.68}, "agreement": "The slab's 4 methods with dispersion span 0.05 eV, or 8% of r²SCAN+rVV10's value.", "zero_point_term_to_add_eV": {"r²SCAN+rVV10": 0.01}}, {"quantity": "saddle's energy from the gas", "definition": "The energy of saddle 2 less that of the reactants apart. It's negative where the saddle lies below the gas's level.", "eV": {"r²SCAN+rVV10": 0.15, "HSE06-D3(BJ)": 0.17, "rev-vdW-DF2": 0.26, "RPBE": 0.92, "ωB97M-V": 0.18}, "agreement": "The slab's 4 methods with dispersion agree on the sign, and span 0.11 eV, or 73% of r²SCAN+rVV10's value. RPBE, without dispersion, has the same sign as r²SCAN+rVV10.", "zero_point_term_to_add_eV": {"r²SCAN+rVV10": 0.05}}, {"quantity": "reverse barrier", "definition": "The energy of saddle 2 less that of the path's end. It's the largest such rise on the way back from the path's end.", "eV": {"r²SCAN+rVV10": 0.16, "HSE06-D3(BJ)": 0.18, "rev-vdW-DF2": 0.2, "RPBE": 0.25, "ωB97M-V": 0.21}, "agreement": "The slab's 4 methods with dispersion span 0.05 eV, or 31% of r²SCAN+rVV10's value.", "zero_point_term_to_add_eV": {"r²SCAN+rVV10": 0.02}}, {"quantity": "largest rise", "definition": "Each method's own largest rise from one state to a later one, between the reactants and the products, among the path's states that it calculated. In r²SCAN+rVV10 it's from the adsorbed complex to the products apart.", "eV": {"r²SCAN+rVV10": 0.75, "HSE06-D3(BJ)": 0.69, "rev-vdW-DF2": 0.63, "RPBE": 0.92, "ωB97M-V": 0.71}, "agreement": "The slab's 4 methods with dispersion span 0.12 eV, or 16% of r²SCAN+rVV10's value.", "zero_point_term_to_add_eV": {"r²SCAN+rVV10": -0.04}}, {"quantity": "adsorption energy", "definition": "The energy of the adsorbed complex less that of the reactants apart. It's negative where the gas binds, before it reacts. Only places near the reacting sites were searched.", "eV": {"r²SCAN+rVV10": -0.48, "HSE06-D3(BJ)": -0.49, "rev-vdW-DF2": -0.37, "RPBE": 0.29, "ωB97M-V": -0.5}, "agreement": "The slab's 4 methods with dispersion agree on the sign, and span 0.13 eV, or 27% of r²SCAN+rVV10's value. RPBE, without dispersion, has the opposite sign to r²SCAN+rVV10.", "zero_point_term_to_add_eV": {"r²SCAN+rVV10": 0.04}}, {"quantity": "reaction energy", "definition": "The energy of the products apart less that of the reactants apart. It's negative where the step releases energy. The surface after was relaxed from this path's end, and may not be in its lowest form.", "eV": {"r²SCAN+rVV10": 0.26, "HSE06-D3(BJ)": 0.2, "rev-vdW-DF2": 0.21, "RPBE": 0.26, "ωB97M-V": 0.21}, "agreement": "The slab's 4 methods with dispersion agree on the sign, and span 0.06 eV, or 23% of r²SCAN+rVV10's value. RPBE, without dispersion, has the same sign as r²SCAN+rVV10.", "zero_point_term_to_add_eV": {"r²SCAN+rVV10": 0.0}}, {"quantity": "reaction energy before anything leaves", "definition": "The energy of the path's end less that of the reactants apart.", "eV": {"r²SCAN+rVV10": -0.01, "HSE06-D3(BJ)": -0.01, "rev-vdW-DF2": 0.06, "RPBE": 0.66, "ωB97M-V": -0.03}, "agreement": "The slab's 4 methods with dispersion lie on both sides of zero, and span 0.09 eV.", "zero_point_term_to_add_eV": {"r²SCAN+rVV10": 0.03}}, {"quantity": "desorption energy of what leaves", "definition": "The energy of the products apart less that of the path's end. It includes the surface's relaxation afterwards, and no barrier to it was searched for.", "eV": {"r²SCAN+rVV10": 0.27, "HSE06-D3(BJ)": 0.21, "rev-vdW-DF2": 0.16, "RPBE": -0.4, "ωB97M-V": 0.24}, "agreement": "The slab's 4 methods with dispersion agree on the sign, and span 0.11 eV, or 41% of r²SCAN+rVV10's value. RPBE, without dispersion, has the opposite sign to r²SCAN+rVV10.", "zero_point_term_to_add_eV": {"r²SCAN+rVV10": -0.03}}, {"quantity": "reaction energy once the surface has settled", "definition": "The same equation's energy, with the surface after in the lowest form that a separate search found for the ligand on that atom. It was relaxed by DFT, at a cutoff of 570 eV throughout, and no path to it was calculated. This record's doubts don't cover that form. In that form the metal atom has moved by 2.9 Å, and the value includes that.", "eV": {"r²SCAN+rVV10": 0.18, "rev-vdW-DF2": -0.02, "RPBE": -0.2, "HSE06-D3(BJ)": 0.16, "ωB97M-V": 0.02}, "agreement": "The slab's 4 methods with dispersion lie on both sides of zero, and span 0.20 eV, or 111% of r²SCAN+rVV10's value. RPBE, without dispersion, has the opposite sign to r²SCAN+rVV10."}, {"quantity": "energy of the deepest bound state that a separate search found", "definition": "From the reactants apart. The potential proposed it, and DFT relaxed it. The way into it wasn't calculated. In it the exchange is done, and the molecule that is to leave is still adsorbed. It has the bonds Al84–C105 1.93, Al89–F101 1.97, F101–B104 1.41, B104–C109 1.54 and B104–C113 1.55 Å.", "eV": {"r²SCAN+rVV10": -0.63, "HSE06-D3(BJ)": -0.63, "rev-vdW-DF2": -0.51, "RPBE": 0.28, "ωB97M-V": -0.69}, "agreement": "The slab's 4 methods with dispersion agree on the sign, and span 0.18 eV, or 29% of r²SCAN+rVV10's value. RPBE, without dispersion, has the opposite sign to r²SCAN+rVV10."}, {"quantity": "rise from that state", "definition": "The energy of the leaving gas and the surface after the step, less that state's. It is the leaving molecule's desorption (with any later settling of the surface), after the exchange, from the most strongly bound state that a separate search found. It matters only if the molecule reaches that state. The other values count from the path's own states.", "eV": {"r²SCAN+rVV10": 0.9, "HSE06-D3(BJ)": 0.83, "rev-vdW-DF2": 0.73, "RPBE": -0.01, "ωB97M-V": 0.9}, "agreement": "The slab's 4 methods with dispersion span 0.17 eV, or 19% of r²SCAN+rVV10's value."}], "rate_constants": {"about": "log₁₀ of rates in s⁻¹ over one saddle at one site, by harmonic transition-state theory. Each takes its method's energies, and r²SCAN+rVV10's quantum vibrations of the atoms that the zero-point terms cover, with those under 50 cm⁻¹ raised to that. The spread is that of the methods with dispersion. It isn't the whole error, since tunnelling, other paths, anharmonic motion and the other atoms' entropy are left out. None is given where a barrier is too low for the theory, or from a molecule that the method binds by under 3kT. They haven't been checked against measurements, and aren't rates of growth or etching.", "tables": [{"of": "From the gas over saddle 2. It's for a free site and an ideal gas at 1 Torr, and holds while adsorbed molecules mostly desorb again. None is given where they would mostly fill the site. The products lie above this saddle, so the whole step can be far slower.", "rates": [{"celsius": 150, "log10_per_second": {"r²SCAN+rVV10": -3.0, "HSE06-D3(BJ)": -3.2, "rev-vdW-DF2": -4.3, "RPBE": -12.1, "ωB97M-V": -3.3}, "spread_in_decades": 1.3}, {"celsius": 250, "log10_per_second": {"r²SCAN+rVV10": -2.5, "HSE06-D3(BJ)": -2.7, "rev-vdW-DF2": -3.5, "RPBE": -9.9, "ωB97M-V": -2.7}, "spread_in_decades": 1.0}, {"celsius": 350, "log10_per_second": {"r²SCAN+rVV10": -2.1, "HSE06-D3(BJ)": -2.3, "rev-vdW-DF2": -3.0, "RPBE": -8.3, "ωB97M-V": -2.3}, "spread_in_decades": 0.9}]}, {"of": "From the adsorbed complex over saddle 2. The molecule can desorb instead, so this doesn't rank gases by how readily they react. The products lie above this saddle, so the whole step can be far slower.", "rates": [{"celsius": 150, "log10_per_second": {"r²SCAN+rVV10": 3.6, "HSE06-D3(BJ)": 3.3, "rev-vdW-DF2": 3.7, "RPBE": null, "ωB97M-V": 3.1}, "spread_in_decades": 0.6}, {"celsius": 250, "log10_per_second": {"r²SCAN+rVV10": 5.0, "HSE06-D3(BJ)": 4.8, "rev-vdW-DF2": 5.1, "RPBE": null, "ωB97M-V": 4.6}, "spread_in_decades": 0.5}, {"celsius": 350, "log10_per_second": {"r²SCAN+rVV10": 6.0, "HSE06-D3(BJ)": 5.8, "rev-vdW-DF2": 6.1, "RPBE": null, "ωB97M-V": 5.6}, "spread_in_decades": 0.5}]}, {"of": "Backwards from the path's end over saddle 2. The molecule can desorb instead, so this doesn't rank gases by how readily they react.", "rates": [{"celsius": 150, "log10_per_second": {"r²SCAN+rVV10": 9.0, "HSE06-D3(BJ)": 8.8, "rev-vdW-DF2": 8.6, "RPBE": null, "ωB97M-V": 8.4}, "spread_in_decades": 0.6}, {"celsius": 250, "log10_per_second": {"r²SCAN+rVV10": 9.3, "HSE06-D3(BJ)": 9.2, "rev-vdW-DF2": null, "RPBE": null, "ωB97M-V": 8.9}}, {"celsius": 350, "log10_per_second": {"r²SCAN+rVV10": 9.6, "HSE06-D3(BJ)": 9.5, "rev-vdW-DF2": null, "RPBE": null, "ωB97M-V": 9.2}}]}]}, "states": {"about": "All of these are r²SCAN+rVV10's, unless a key names another method. An atom's number is its place in the cell, and a bonded neighbour is any atom within about 1.3 times the sum of the covalent radii, which at a saddle can be a mere contact. Energies count from the surface before the step, with any arriving gas far away. An imaginary wavenumber is from DFT's curvature along a direction that the optimiser's model gave, so its size is a lower limit. Stiff vibrations are the harmonic ones above 1300 cm⁻¹, of the atoms around the reacting bonds alone. A slab's gap and edges are those of the whole thin slab at its k-points, surface states and underside included, so they aren't the material's own. Where a molecule has no bound empty level, its LUMO is a state of its box. The dipole is the whole cell's, and is positive where its positive end is on top.", "in_order": [{"state": "the surface before the step", "is": "a minimum", "lengths_Å": {"F101–Al84": 1.64}, "bonded_neighbours_Å": {"Al84": "F101 1.64, F100 1.75, O86 1.78, O87 1.80", "F101": "Al84 1.64"}, "bader_charges_e": {"Al84": 2.6, "F101": -0.87}, "gap_eV": {"r²SCAN+rVV10": 4.63, "HSE06-D3(BJ)": 5.66}, "band_edges_from_the_vacuum_eV": {"r²SCAN+rVV10": {"highest_filled": -8.27, "lowest_empty": -3.63}, "HSE06-D3(BJ)": {"highest_filled": -9.13, "lowest_empty": -3.47}}, "dipole_e_Å": -1.2}, {"state": "the arriving gas", "is": "a molecule of BC₃H₉", "lengths_Å": {"B104–C105": 1.57}, "bonded_neighbours_Å": {"B104": "C113 1.57, C105 1.57, C109 1.57", "C105": "H106 1.09, H107 1.09, H108 1.10, B104 1.57"}, "bader_charges_e": {"B104": 2.08, "C105": -0.67}, "homo_lumo_gap_eV": {"r²SCAN+rVV10": 6.66, "HSE06-D3(BJ)": 7.56}}, {"state": "the adsorbed complex", "is": "a minimum off the path, the lowest that was found with the gas whole, which may lie at another site", "energy_eV": -0.48, "lengths_Å": {"B104–C105": 1.57, "C113–Al89": 2.88, "H115–Al89": 2.72}, "bonded_neighbours_Å": {"Al89": "O90 1.82, O78 1.84, O81 1.84, O56 1.91, F71 1.82", "B104": "C109 1.56, C105 1.57, C113 1.58", "C105": "H107 1.09, H106 1.09, H108 1.10, B104 1.57", "C113": "H114 1.09, H115 1.09, H116 1.10, B104 1.58", "H115": "C113 1.09"}, "bader_charges_e": {"Al89": 2.6, "B104": 2.07, "C105": -0.7, "C113": -0.75, "H115": -0.01, "sum over the atoms from the gas": 0.02}, "gap_eV": {"r²SCAN+rVV10": 4.64, "HSE06-D3(BJ)": 5.57}, "dipole_e_Å": -0.91}, {"state": "the path's start", "is": "a minimum", "energy_eV": -0.4, "lengths_Å": {"C105–Al84": 3.31, "B104–F101": 2.42, "B104–C105": 1.58, "F101–Al84": 1.65}}, {"state": "saddle 1", "is": "a saddle", "energy_eV": -0.09, "lengths_Å": {"C105–Al84": 2.36, "B104–F101": 1.83, "B104–C105": 1.62, "F101–Al84": 1.72}, "angles_deg": {"B104–C105–Al84": 85, "F101–Al84–C105": 77, "C105–B104–F101": 97, "Al84–F101–B104": 101}, "imaginary_wavenumber_per_cm": 62, "bonded_neighbours_Å": {"Al84": "F101 1.72, F100 1.80, O86 1.80, O87 1.81, C105 2.36", "F101": "Al84 1.72, B104 1.83", "B104": "C113 1.58, C109 1.58, C105 1.62, F101 1.83", "C105": "H108 1.10, H106 1.10, H107 1.10, B104 1.62, Al84 2.36"}, "bader_charges_e": {"Al84": 2.6, "F101": -0.86, "B104": 2.08, "C105": -0.78}, "gap_eV": {"r²SCAN+rVV10": 4.09, "HSE06-D3(BJ)": 4.96}, "dipole_e_Å": -1.06, "other_bonds_since_the_reactants": "Al75–F100 formed, and Al63–F100 parted"}, {"state": "intermediate 1", "is": "a minimum", "energy_eV": -0.12, "lengths_Å": {"C105–Al84": 2.16, "B104–F101": 1.68, "B104–C105": 1.68, "F101–Al84": 1.76}, "other_bonds_since_the_reactants": "Al75–F100 formed, and Al63–F100 parted"}, {"state": "saddle 2", "is": "a saddle", "energy_eV": 0.15, "lengths_Å": {"C105–Al84": 1.99, "B104–F101": 1.45, "B104–C105": 2.31, "F101–Al84": 1.94}, "angles_deg": {"B104–C105–Al84": 76, "F101–Al84–C105": 90, "C105–B104–F101": 92, "Al84–F101–B104": 102}, "imaginary_wavenumber_per_cm": 178, "bonded_neighbours_Å": {"Al84": "F100 1.80, F101 1.94, O86 1.83, O87 1.84, C105 1.99", "F101": "B104 1.45, Al84 1.94", "B104": "F101 1.45, C113 1.56, C109 1.56", "C105": "H108 1.09, H106 1.09, H107 1.10, Al84 1.99"}, "bader_charges_e": {"Al84": 2.57, "F101": -0.91, "B104": 2.14, "C105": -0.74}, "gap_eV": {"r²SCAN+rVV10": 4.54, "HSE06-D3(BJ)": 5.37}, "dipole_e_Å": -0.78, "other_bonds_since_the_reactants": "Al75–F100 formed, and Al63–F100 parted"}, {"state": "the path's end", "is": "a minimum", "energy_eV": -0.01, "lengths_Å": {"C105–Al84": 1.94, "B104–F101": 1.38, "B104–C105": 3.24, "F101–Al84": 2.12}, "bonded_neighbours_Å": {"Al84": "F100 1.81, F101 2.12, O86 1.82, O87 1.85, C105 1.94", "F101": "B104 1.38, Al84 2.12", "B104": "F101 1.38, C113 1.54, C109 1.55", "C105": "H107 1.09, H108 1.09, H106 1.10, Al84 1.94"}, "bader_charges_e": {"Al84": 2.54, "F101": -0.89, "B104": 2.21, "C105": -0.72}, "gap_eV": {"r²SCAN+rVV10": 4.06, "HSE06-D3(BJ)": 4.93}, "dipole_e_Å": -0.79, "other_bonds_since_the_reactants": "Al75–F100 formed, and Al63–F100 parted"}, {"state": "the surface after the step", "is": "a minimum", "lengths_Å": {"C105–Al84": 1.92}, "stiff_vibrations_per_cm": [1450, 1452, 3020, 3093, 3100], "bonded_neighbours_Å": {"Al84": "F100 1.78, O86 1.80, O87 1.82, C105 1.92", "C105": "H106 1.09, H107 1.09, H108 1.09, Al84 1.92"}, "bader_charges_e": {"Al84": 2.52, "C105": -0.77}, "gap_eV": {"r²SCAN+rVV10": 4.47, "HSE06-D3(BJ)": 5.33}, "band_edges_from_the_vacuum_eV": {"r²SCAN+rVV10": {"highest_filled": -7.67, "lowest_empty": -3.21}, "HSE06-D3(BJ)": {"highest_filled": -8.36, "lowest_empty": -3.03}}, "dipole_e_Å": -0.94}, {"state": "the leaving gas", "is": "a molecule of BC₂H₆F", "lengths_Å": {"B104–F101": 1.34}, "bonded_neighbours_Å": {"F101": "B104 1.34", "B104": "F101 1.34, C113 1.56, C109 1.56"}, "bader_charges_e": {"F101": -0.85, "B104": 2.21}, "homo_lumo_gap_eV": {"r²SCAN+rVV10": 6.97, "HSE06-D3(BJ)": 7.8}}]}, "structures": {"about": "Positions in Å of the reacting groups and the atoms that hold them, with the vacuum along +z. The minima and saddles are r²SCAN+rVV10's. The slab is periodic in its plane, so two bonded atoms may be printed a cell apart.", "the path's start": "Al84 7.92 0.13 15.72; O86 7.71 1.89 15.76; O87 6.61 -0.64 14.77; F100 9.47 0.30 14.91; F101 8.25 -0.73 17.09; B104 6.45 -1.12 18.66; C105 5.61 0.09 18.09; H106 6.13 1.06 18.16; H107 5.22 -0.06 17.08; H108 4.72 0.20 18.73; C109 6.17 -2.57 18.13; H110 7.05 -3.23 18.23; H111 5.39 -3.02 18.77; H112 5.79 -2.61 17.11; C113 7.35 -0.89 19.93; H114 8.08 -1.68 20.10; H115 7.86 0.07 19.92; H116 6.69 -0.88 20.81", "saddle 1": "Al84 7.71 0.08 15.99; O86 7.51 1.85 15.73; O87 6.56 -0.64 14.79; F100 9.42 0.48 15.63; F101 8.16 -1.35 16.83; B104 7.08 -1.25 18.30; C105 6.40 0.18 17.96; H106 7.02 1.09 18.04; H107 5.72 0.26 17.09; H108 5.69 0.31 18.78; C109 6.18 -2.53 18.11; H110 6.79 -3.44 18.11; H111 5.49 -2.62 18.95; H112 5.58 -2.51 17.20; C113 8.15 -1.21 19.46; H114 8.75 -2.13 19.50; H115 8.84 -0.36 19.40; H116 7.64 -1.14 20.43", "saddle 2": "Al84 7.56 0.12 16.16; O86 7.46 1.88 15.66; O87 6.55 -0.64 14.82; F100 9.32 0.48 16.01; F101 8.15 -1.66 16.63; B104 7.66 -1.79 17.99; C105 6.65 0.29 17.92; H106 7.15 1.13 18.40; H107 5.67 0.63 17.56; H108 6.38 -0.39 18.73; C109 6.47 -2.79 18.10; H110 6.88 -3.81 17.98; H111 5.99 -2.77 19.08; H112 5.71 -2.64 17.33; C113 8.76 -1.51 19.05; H114 9.42 -2.39 19.09; H115 9.40 -0.66 18.82; H116 8.35 -1.38 20.06", "the path's end": "Al84 7.45 0.18 16.24; O86 7.43 1.92 15.68; O87 6.55 -0.63 14.84; F100 9.23 0.46 16.07; F101 8.10 -1.79 16.66; B104 8.53 -2.46 17.80; C105 6.60 0.13 17.99; H106 7.34 0.15 18.79; H107 5.95 1.00 18.15; H108 5.99 -0.76 18.12; C109 7.59 -3.60 18.30; H110 8.15 -4.52 18.46; H111 7.19 -3.33 19.28; H112 6.74 -3.79 17.64; C113 9.87 -1.98 18.40; H114 10.68 -2.40 17.78; H115 9.98 -0.90 18.34; H116 10.03 -2.33 19.42", "the deeper bound state": "Al84 7.90 0.10 15.80; O86 7.67 1.89 15.72; O87 6.60 -0.65 14.77; Al89 7.72 5.80 15.27; F100 9.50 0.31 15.05; F101 7.27 5.92 17.19; B104 6.11 5.30 17.71; C105 8.05 -0.78 17.51; H106 8.77 -0.28 18.16; H107 7.09 -0.80 18.02; H108 8.37 -1.82 17.39; C109 4.88 6.22 17.82; H110 3.94 5.67 17.69; H111 4.86 6.59 18.86; H112 4.90 7.09 17.18; C113 6.29 3.86 18.26; H114 7.29 3.45 18.16; H115 6.01 3.84 19.31; H116 5.58 3.19 17.76"}, "notes_on_the_results": {"doubts": ["This path leaves the surface 0.08 eV above its lowest form, so its reaction energy, and any rise to its products, overstate what the exchange has to cost once the metal atom can move."]}, "run_times": ["search for a molecule's low forms with the learned potential OrbMol-v2, 2 runs (10 to 13 atoms): 18 to 21 s each on 8 vCPUs (AMD EPYC).", "search for the step's paths with the learned potential PET-MAD and D3(BJ) (116 atoms): 4,543 s on 16 vCPUs (Intel Xeon).", "r²SCAN+rVV10 relaxation, with the learned potential PET-MAD choosing the steps, 14 runs (103 to 116 atoms): 50 to 403 s each on 16 vCPUs (AMD EPYC, AMD EPYC 9755, Intel Xeon).", "r²SCAN+rVV10 single point, with a search for lower electronic states, 19 runs (103 to 116 atoms): 46 to 146 s each on 16 vCPUs (AMD EPYC, AMD EPYC 9755, Intel Xeon, Intel Xeon 6975P-C).", "r²SCAN+rVV10 relaxation of a molecule in the DFT code, with the learned potential PET-MAD choosing the steps, 3 runs (10 to 13 atoms): 62 to 85 s each on 8 vCPUs (AMD EPYC, Intel Xeon).", "r²SCAN+rVV10 single point of a molecule in the DFT code, with a search for lower electronic states, 5 runs (10 to 13 atoms): 42 to 61 s each on 8 vCPUs (AMD EPYC, Intel Xeon).", "r²SCAN+rVV10 search for saddles and their ends in the DFT code, with the learned potential PET-MAD choosing the steps, 2 runs (116 atoms): 367 to 812 s each on 16 vCPUs (AMD EPYC, Intel Xeon).", "rev-vdW-DF2 single point of a molecule in the DFT code, with a search for lower electronic states, 4 runs (10 to 13 atoms): 19 to 44 s each on 8 vCPUs (AMD EPYC, Intel Xeon).", "RPBE single point of a molecule in the DFT code, with a search for lower electronic states, 4 runs (10 to 13 atoms): 9 to 26 s each on 8 vCPUs (AMD EPYC, Intel Xeon).", "HSE06-D3(BJ) single point of a molecule in the DFT code, with a search for lower electronic states, 4 runs (10 to 13 atoms): 22 to 54 s each on 8 vCPUs (AMD EPYC, Intel Xeon).", "ωB97M-V single point of a molecule in the DFT code, with a search for lower electronic states, 2 runs (10 to 13 atoms): 54 to 58 s each on 8 vCPUs (AMD EPYC).", "rev-vdW-DF2 single point, with a search for lower electronic states, 4 runs (103 to 116 atoms): 48 to 72 s each on 16 vCPUs (AMD EPYC, AMD EPYC 9755, Intel Xeon).", "RPBE single point, with a search for lower electronic states, 4 runs (103 to 116 atoms): 21 to 49 s each on 16 vCPUs (AMD EPYC, AMD EPYC 9755, Intel Xeon).", "HSE06-D3(BJ) single point, with a search for lower electronic states, 2 runs (103 atoms): 11 to 14 s each on one H200.", "ωB97M-V single point, with a search for lower electronic states, 2 runs (103 atoms): 21 to 22 s each on one H200.", "rev-vdW-DF2 single points on 5 structures in the DFT code, with a search for lower electronic states (116 atoms): 317 s on 16 vCPUs (Intel Xeon).", "RPBE single points on 5 structures in the DFT code, with a search for lower electronic states (116 atoms): 116 s on 16 vCPUs (AMD EPYC).", "HSE06-D3(BJ) single points on 5 structures in the DFT code, with a search for lower electronic states (116 atoms): 73 s on one H100.", "ωB97M-V single points on 5 structures in the DFT code, with a search for lower electronic states (116 atoms): 116 s on one H100.", "r²SCAN+rVV10 force constants by finite differences in the DFT code, 6 runs (103 to 116 atoms): 274 to 1,306 s each on 16 vCPUs (AMD EPYC, Intel Xeon).", "r²SCAN+rVV10 force constants by finite differences in the DFT code, 2 runs (10 to 13 atoms): 238 to 310 s each on 8 vCPUs (AMD EPYC, Intel Xeon).", "search for bound states with the learned potential PET-MAD and D3(BJ) (116 atoms): 563 s on 16 vCPUs (AMD EPYC).", "HSE06-D3(BJ) single point, with a search for lower electronic states, 2 runs (106 to 116 atoms): 19 to 23 s each on one H100.", "ωB97M-V single point, with a search for lower electronic states, 2 runs (106 to 116 atoms): 24 to 27 s each on one H100.", "search for low forms with the learned potential PET-MAD and D3(BJ), 3 runs (99 to 106 atoms): 1,318 to 3,802 s each on 16 vCPUs (AMD EPYC).", "search for low forms with the learned potential PET-MAD and D3(BJ) (103 atoms): 2,153 s on 32 vCPUs (Intel Xeon).", "r²SCAN+rVV10 relaxation of a molecule in the DFT code, with the learned potential OrbMol-v2 choosing the steps, 2 runs (10 to 13 atoms): 19 to 30 s each on 16 vCPUs (AMD EPYC).", "a run of the DFT code that needed more memory, 2 runs (10 to 13 atoms): 47 to 98 s each on 8 vCPUs (AMD EPYC).", "ωB97M-V single point of a molecule in the DFT code, with a search for lower electronic states, 2 runs (10 to 13 atoms): 16 to 26 s each on one H200."]}